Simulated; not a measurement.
{"formula": "Rb3Fe2S4", "space_group": "Pnma", "property": "effective masses", "method": {"name": "r²SCAN+rVV10 without spin–orbit coupling or phonons, as the bare bands' conductivity masses, averaged over each edge's carriers at 300 K", "program": "The DFT code and BoltzTraP2 26.3.1"}, "notes": ["A carrier's mass is the harmonic mean over directions.", "The distance to the next band is the least at one k-point, among the states within 0.1 eV of the edge.", "The moments are held in their order, which a real crystal may have lost at 300 K. Another order, even of nearly the same energy, can halve or double a heavy mass.", "Values are capped at 50 mₑ. A heavier mass is only rough, and the interpolation's noise can make it far too light.", "Coordinates of k are in the reciprocal axes of the conventional cell.", "The remaining notes are on the crystal's structure and ground state.", "Without a U, the gap in r²SCAN+rVV10 of a compound with moments on an open d shell can be several times too narrow.", "r²SCAN+rVV10 can choose the wrong magnetic order, or give one to a crystal that really has none."], "caution": "Some of these results are doubtful; see the notes after them.", "structure": {"cell": {"a": 7.357, "b": 10.992, "c": 11.912}, "sites": [["Rb", "4c", 0.0815, 0.25, 0.2291], ["Rb", "8d", 0.0666, 0.0707, 0.8624], ["Fe", "8d", 0.0517, 0.1234, 0.5309], ["S", "4c", 0.2811, 0.25, 0.4698], ["S", "4c", 0.4148, 0.25, 0.8449], ["S", "8d", 0.1488, 0.555, 0.6076]], "relaxed_in": "r²SCAN+rVV10", "starting_structure": "a calculated one from the Materials Project"}, "values": {"electron_mass_mₑ": 26, "electron_masses_by_direction_mₑ": {"along b": 14, "along c": 43, "along a": "over 50"}, "electron_density_of_states_mass_mₑ": 15, "effective_density_of_conduction_states_at_300_K_per_cm3": 1.5e+21, "conduction_bottom_at": "zone-boundary point k = (0, 0.5, 0)", "distance_to_the_next_conduction_band_of_its_spin_eV": 0.0, "hole_mass_mₑ": "over 50", "hole_masses_by_direction_mₑ": {"along b": 29, "along c": "over 50", "along a": "over 50"}, "hole_density_of_states_mass_mₑ": 18, "effective_density_of_valence_states_at_300_K_per_cm3": 1.9e+21, "valence_top_at": "near k = (0.26, 0.37, 0)", "distance_to_the_next_valence_band_of_its_spin_eV": 0.0}, "ground_state": {"method": "r²SCAN+rVV10", "program": "dft", "energy_above_hull_meV_per_atom": 0, "magnetic_order": "antiferromagnetic"}, "notes_on_the_results": {"notes": ["Electrons, whose edge lies at the zone-boundary point k = (0, 0.5, 0): 13.5 mₑ along b, 42.6 along c and 60 along a, with a harmonic mean of 26.2. Their density-of-states mass, with all bands and valleys, is 15.5 mₑ. At the edge's own wavevector, the next band of its spin lies 0.05 eV higher. Among the states within 0.1 eV of the edge, that vertical distance falls to zero.", "The valence band comes within 0.02 eV of its top at the zone-boundary point k = (0, 0.5, 0) too.", "Holes, whose edge lies at a point near k = (0.26, 0.37, 0): 29.4 mₑ along b, 93 along c and 190 along a, with a harmonic mean of 60. Their band comes within 0.02 eV of that edge at the zone-boundary point k = (0, 0.5, 0), where the gap counts as direct. Their density-of-states mass, with all bands and valleys, is 18.1 mₑ. At the edge's own wavevector, the next band of its spin lies 0.03 eV lower. Among the states within 0.1 eV of the edge, that vertical distance falls to zero.", "The gap of these bands, 1.28 eV, is well under HSE06's, 2.47, but HSE06 can overstate the gaps of such compounds, so either may be the nearer.", "The interpolation failed our checks on a uniform k-mesh of 60 points, so these masses are from one of 144, with any finer points near the band edges."], "on_the_method": {"known_error": "We have no test on magnets or on bands as narrow as its electrons' and holes', whose masses depend strongly on the functional, and whose real carriers often hop as small polarons."}}, "run_times": {"this_property": ["r²SCAN+rVV10 single point with band energies, 16 runs (36 atoms, 54 k-points, spin-polarised): from 34 s (bands at 2 k-points) to 4.8 min (bands at 160 k-points) on 16 vCPUs (AMD EPYC), summing to 45 min.", "BoltzTraP2, band interpolation and Boltzmann transport, 2 runs (36 atoms, 36 bands): 7 s (80 irreducible k-points) and 9 s (557 irreducible k-points) on 4 vCPUs (AMD EPYC).", "Together these used 12 vCPU-hours."]}}